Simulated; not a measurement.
{"subject": "Segregation of Al to the coincidence interface of Ru(0001) with N-terminated TiN(111)", "series": ["Guests at the coincidence interface of Ru(0001) with N-terminated TiN(111), in which the guest changes", "Al at the interfaces of Ru (hcp), in which the other material or the faces that meet changes"], "method": "Plane-wave PAW r²SCAN, at a cutoff of 510 eV, with no spin–orbit coupling, zero-point energy or entropy. The periodic cell has 187 sites and one guest for every 1.01 nm² of the interface, 10.8 Å from its images. Its size is fixed, and its second interface, whose atoms are held, is 12.3 Å away across the Ru. The learned potential PET-MAD proposed forms at the interface from 27 starts. r²SCAN relaxed 7 of those forms, mostly the likeliest to be lowest. The perfect crystal, in a cell of 96 sites, was searched likewise. The starts had the guest both on sites and in holes, and an atom that it replaces goes to the perfect crystal. A guest beside a vacancy wasn't tried, and a large one may lie lower there. Nor was it tried on the sites of the TiN or inside that, where it may lie lower. Relaxations ran to 0.015 eV/Å, looser than the program's default, on 4 k-points with a Gaussian smearing of 0.25 eV. Each energy is a single point on 27 k-points, at a smearing of 0.15 eV, with a search for lower electronic states, extrapolated to no smearing. In those the program solves a few k-points and interpolates to the rest, which isn't its default, and the search's trials take a coarser mesh. The other cells' meshes are about as dense. The other methods are such single points on r²SCAN's lowest structures, scaled to their own volume of Ru: PBEsol (480 eV, lengths × 0.9954) and RPBE (480 eV, lengths × 1.0116). Neighbours are an element's atoms up to 1.25 times as far as its nearest. A segregation energy is a form's energy less that of the guest's lowest form in the perfect crystal, so a negative one means that the interface binds it. Whether the guest would dissolve or precipitate isn't tested.", "known_errors": "In our tests on 6 cases at interfaces, twice the area moved the lowest segregation energy by 0.04 eV on average (8% of the mean size, and at most 0.11 eV), and the change in the work of separation by 0.07 eV on average (8% of the mean size, and at most 0.18 eV). Harder searches on other potentials found a form over 0.05 eV lower, in the bulk or at the interface, in none of 20 random cases, and on the faces in 4 of 20. None of those tests had a compound wire or SiO2. ", "lab_check": "Too few measurements could be compared to pass or fail our segregation energies at interfaces. Against the only one, a loosely measured enthalpy at Al's interface with Al₂O₃, r²SCAN bound the guest too weakly, by 57% of the measured size.", "clean_interface": {"method": "r²SCAN", "surface_cells_of_wire_and_partner": [16, 13], "angle_between_their_shortest_lattice_vectors_deg": 13.9, "wire_strain_percent": 0, "partner_principal_strains_percent": [0.3, 0.3], "wire_thickness_A": 12.3, "partner_thickness_A": 8.9, "wire_atoms_in_a_full_layer": 16, "wire_atoms_added_at_the_interface": 0, "wires_outer_layers": [{"atoms": 16, "spacing_from_the_partners_first_layer_A": 1.81}], "pairs_across_the_interface": {"Ru-N": {"shortest_A": 2.0, "within_2.6_A": {"pairs_per_nm2": 23.7, "mean_A": 2.21}}, "Ru-Ti": {"shortest_A": 2.84, "within_3.67_A": {"pairs_per_nm2": 36.5, "mean_A": 3.27}}}, "work_of_separation_J_m2": 2.63, "work_of_parting_one_layer_within_the_wire_J_m2": 5.77, "found_by": "learned potentials' searches over translations and the number of the wire's atoms, with the lowest forms relaxed in r²SCAN. The orientation and termination were chosen, and the interface was kept sharp."}, "in_the_perfect_crystal": [{"form": "in place of Ru", "r²SCAN": {"site_without_the_guest": {"neighbours": "12 Ru at a mean 2.67 Å", "Voronoi_volume_A3": 13.5}, "guest_to_neighbours_A": {"Ru": [2.67, 2.67, 2.67, 2.67, 2.67, 2.67, 2.72, 2.72, 2.72, 2.72, 2.72, 2.72]}, "guest_Voronoi_volume_A3": 13.8, "largest_move_of_the_host_A": 0.03, "guest_Bader_charge_e": 2.05}}], "at_the_interface": [{"form": "in place of Ru, 0.8 Å from the plane", "such_places_per_nm2": 2.96, "r²SCAN": {"site_without_the_guest": {"neighbours": "2 N at a mean 2.23 Å, 9 Ru at a mean 2.70 Å and 3 Ti at a mean 3.26 Å", "Voronoi_volume_A3": 12.6}, "guest_to_neighbours_A": {"N": [2.06, 2.09], "Ru": [2.71, 2.72, 2.75, 2.76, 2.76, 2.77, 2.77, 2.82, 2.83]}, "guest_Voronoi_volume_A3": 12.5, "largest_move_of_the_host_A": 0.09, "guest_Bader_charge_e": 2.15, "segregation_energy_eV": -0.86}}, {"form": "in place of Ru, 0.9 Å from the plane (the tightest site)", "such_places_per_nm2": 0.99, "r²SCAN": {"site_without_the_guest": {"neighbours": "3 N at a mean 2.43 Å, 9 Ru at a mean 2.67 Å and 1 Ti at a mean 2.84 Å", "Voronoi_volume_A3": 12.4}, "guest_off_that_site_A": 0.34, "guest_to_neighbours_A": {"N": [2.12, 2.12, 2.13], "Ti": [2.62], "Ru": [2.7, 2.7, 2.7, 2.79, 2.79, 2.79, 2.87, 2.87, 2.87]}, "guest_Voronoi_volume_A3": 12.0, "largest_move_of_the_host_A": 0.12, "guest_Bader_charge_e": 2.21, "segregation_energy_eV": -0.77}}, {"form": "in place of Ru, 0.9 Å from the plane", "such_places_per_nm2": 2.96, "r²SCAN": {"site_without_the_guest": {"neighbours": "2 N at a mean 2.34 Å and 9 Ru at a mean 2.66 Å", "Voronoi_volume_A3": 12.6}, "guest_to_neighbours_A": {"N": [1.96, 2.3], "Ru": [2.66, 2.67, 2.69, 2.7, 2.73, 2.73, 2.74, 2.75, 2.91]}, "guest_Voronoi_volume_A3": 12.5, "largest_move_of_the_host_A": 0.11, "guest_Bader_charge_e": 2.17}}, {"form": "in place of Ru, 0.9 Å from the plane", "such_places_per_nm2": 2.96, "r²SCAN": {"site_without_the_guest": {"neighbours": "1 N at a mean 2.03 Å and 9 Ru at a mean 2.67 Å", "Voronoi_volume_A3": 12.9}, "guest_to_neighbours_A": {"N": [1.92], "Ru": [2.62, 2.66, 2.67, 2.69, 2.7, 2.7, 2.74, 2.8, 2.81]}, "guest_Voronoi_volume_A3": 12.9, "largest_move_of_the_host_A": 0.07, "guest_Bader_charge_e": 2.13}}, {"form": "in place of Ru, 0.9 Å from the plane", "such_places_per_nm2": 2.96, "r²SCAN": {"site_without_the_guest": {"neighbours": "1 N at a mean 2.10 Å and 9 Ru at a mean 2.66 Å", "Voronoi_volume_A3": 12.7}, "guest_to_neighbours_A": {"N": [1.95], "Ru": [2.62, 2.67, 2.67, 2.7, 2.7, 2.74, 2.74, 2.77, 2.8]}, "guest_Voronoi_volume_A3": 12.7, "largest_move_of_the_host_A": 0.11, "guest_Bader_charge_e": 2.16}}, {"form": "in place of Ru, 0.9 Å from the plane", "such_places_per_nm2": 2.96, "r²SCAN": {"site_without_the_guest": {"neighbours": "1 N at a mean 2.00 Å and 9 Ru at a mean 2.66 Å", "Voronoi_volume_A3": 12.8}, "guest_to_neighbours_A": {"N": [1.88]}, "guest_Voronoi_volume_A3": 13.1, "largest_move_of_the_host_A": 0.06, "guest_Bader_charge_e": 2.14}}, {"form": "in place of Ru, 2.9 Å from the plane (the roomiest site)", "such_places_per_nm2": 0.99, "r²SCAN": {"site_without_the_guest": {"neighbours": "12 Ru at a mean 2.68 Å and 1 N at a mean 3.62 Å", "Voronoi_volume_A3": 13.6}, "guest_to_neighbours_A": {"Ru": [2.69, 2.69, 2.69, 2.7, 2.7, 2.7, 2.71, 2.71, 2.71, 2.74, 2.74, 2.75], "N": [3.57]}, "guest_Voronoi_volume_A3": 14.1, "largest_move_of_the_host_A": 0.13, "guest_Bader_charge_e": 2.0}}], "lowest_form": {"segregation_energy_eV": {"r²SCAN": -0.86, "PBEsol": -0.98, "RPBE": -0.83}, "agreement": "The methods agree on the sign. In r²SCAN, PBEsol and RPBE the interface binds the guest. They span 0.15 eV, or 15% of the largest."}, "cohesion": {"method": "The cell is parted between its two materials by 13 Å of vacuum, with a dipole correction, and relaxed. The change in the work of separation is the guest's energy on the faces less that in its lowest form at the interface (Rice and Wang's measure), so a positive one strengthens it and a negative one embrittles it. This is ideal brittle parting, with no plasticity, and it matters only as far as the guest gathers there. r²SCAN relaxed 2 of the potential's forms on the faces. The two materials stay joined at the cell's second interface.", "lab_check": "This sort missed its lab check, of the sign of a guest's effect on adhesion. With the guest in the lowest form that counted on either face, r²SCAN (in some cases r²SCAN+rVV10) had the right sign in 12 of 13 cases where it lowers a measured adhesion, and in 6 of 11 where it raises one (3 of 11 before we found values on oxides' faces unsound, and stopped counting them). With the guest kept on the wire's face those were 9 of 13 and 9 of 11. Most of the measurements are loose, and a bare face can be far more reactive than a real one.", "with_the_guest_on_the_face_of_the_wire": {"form": "in place of Ru, 0.1 Å beyond the outermost plane of the face of Ru", "r²SCAN": {"site_without_the_guest": {"neighbours": "9 Ru at a mean 2.66 Å"}, "guest_to_neighbours_A": {"Ru": [2.72, 2.72, 2.72, 2.74, 2.75, 2.75, 2.75, 2.75, 2.75]}, "largest_move_of_the_host_A": 0.05, "guest_Bader_charge_e": 1.5, "change_in_work_function_eV": -0.05, "segregation_energy_eV": -1.0}, "change_in_work_of_separation_eV_per_guest": {"r²SCAN": -0.14, "PBEsol": -0.09, "RPBE": -0.04}, "at_this_coverage": {"r²SCAN": {"J_m2": -0.02, "percent_of_the_clean_work": -0.8}}, "agreement": "In r²SCAN and PBEsol it lowers the work of this parting, which isn't the easiest. In RPBE the value is within 0.05 eV of zero. They span 0.10 eV, or 71% of the largest."}, "with_the_guest_on_the_face_of_the_other_material": {"form": "added, 0.9 Å beyond the outermost plane of the face of TiN", "r²SCAN": {"guest_to_neighbours_A": {"N": [1.83, 1.83, 1.83]}, "largest_move_of_the_host_A": 0.26, "guest_Bader_charge_e": 2.32, "change_in_work_function_eV": -1.45, "segregation_energy_eV": -1.28}, "change_in_work_of_separation_eV_per_guest": {"r²SCAN": -0.42, "PBEsol": -0.78, "RPBE": -0.13}, "at_this_coverage": {"r²SCAN": {"J_m2": -0.07, "percent_of_the_clean_work": -2.5}}, "agreement": "The methods agree on the sign. In r²SCAN, PBEsol and RPBE it lowers the work of separation of the interface. They span 0.65 eV, or 83% of the largest."}}, "structure": {"about": "The lowest form at the interface, relaxed in r²SCAN, in Å, from the guest outwards. The interface is normal to z.", "cell": [[10.817, 0.0, 0.0], [-5.409, 9.368, 0.0], [0.0, 0.0, 21.232]], "atoms": "Al 0.00 0.00 0.00; N 0.01 1.56 1.34; N -0.79 -1.24 1.48; N 2.06 -0.55 1.59; Ru -1.32 -2.35 -0.21; Ru 2.70 -0.09 -0.27; Ru -1.30 -0.77 -2.30; Ru 1.48 2.33 -0.15; Ru -2.75 0.10 -0.25; Ru 0.03 1.55 -2.29; Ru -1.32 2.43 -0.15; Ru 1.37 -0.77 -2.34; Ru 1.41 -2.44 -0.26; Ti -1.26 0.36 2.61; Ti 0.87 -1.78 2.60; Ti 1.70 1.14 2.57; N -2.94 0.85 1.62; Ru -2.64 1.57 -2.31; Ru 0.03 -3.12 -2.30; N 0.42 -0.08 3.87; Ru 2.73 1.56 -2.30; N 1.25 -3.46 1.54; N 2.92 2.35 1.52; Ti -2.04 -2.49 2.58; Ti -0.44 3.27 2.51; Ru 0.02 0.01 -4.42; N -2.11 3.74 1.52; N -3.73 -2.04 1.67; Ru -3.99 -2.27 -0.30; Ti 3.75 -1.01 2.54; N -1.65 2.08 3.85; N -2.49 -0.80 3.89; Ru 4.07 2.32 -0.24; N -1.62 -4.14 1.49; Ru -4.05 2.38 -0.27; Ru -1.31 3.90 -2.31; Ru -2.67 -3.12 -2.33; Ru -4.02 -0.77 -2.35; Ru 1.39 3.89 -2.32; Ru 4.12 -2.38 -0.30; Ru 2.75 -3.11 -2.35; Ru 4.10 -0.78 -2.35; N 0.82 4.50 1.63; N -0.41 -2.96 3.86; Ti -4.16 -0.36 2.55; N 1.25 2.80 3.85; Ti -3.36 2.53 2.58; N 3.32 0.64 3.88; N 2.51 -2.26 3.89; Ru -1.32 -2.33 -4.44; Ru -2.68 0.01 -4.46; Ru -1.31 2.36 -4.44; Ru 1.39 2.35 -4.44; N 4.13 -2.71 1.67; Ru 1.38 -2.34 -4.46; Ru 2.74 0.01 -4.46; N 5.01 0.18 1.67; Ti 0.01 1.60 5.05; Ti -0.82 -1.30 5.09; Ti 0.01 -4.65 2.62; Ru -2.62 -4.66 -0.28; Ru -2.62 4.68 -0.27; Ru 5.39 0.01 -0.30; Ti 2.50 4.05 2.58; Ti 2.08 -0.57 5.08; Ti 2.89 -3.94 2.58; Ti -2.91 0.88 5.09; N -5.01 3.06 1.49; Ru -5.36 1.57 -2.34; Ru -4.02 3.92 -2.31; N -4.58 1.36 3.90; Ti 1.23 -3.46 5.08; Ti 2.94 2.32 5.08; N -1.24 0.39 6.26; Ru -4.02 2.36 -4.44; Ru -4.02 -2.32 -4.46; Ru 0.03 -4.67 -4.44; Ru 4.09 -2.34 -4.46; N 1.68 1.11 6.26; N 0.85 -1.78 6.29; Ti -3.72 -2.00 5.11; Ti -2.08 3.76 5.07; Ru 5.46 -3.12 -2.35; Ru -1.32 -0.77 -6.60; Ru 0.03 1.58 -6.59; Ti -1.64 -4.18 5.08; Ru 1.38 -0.76 -6.60; Ti 0.85 4.47 5.08; N -3.73 4.23 3.87; N 5.41 -1.53 3.93; Ru -2.67 -4.67 -4.44; Ru -5.38 0.01 -4.46; Ru 2.74 -4.67 -4.44; Ti -6.24 1.87 2.60; N -0.40 3.28 6.25; N -2.07 -2.49 6.30; Ti 5.80 -3.20 2.55; Ru -5.37 4.68 -0.22; Ti 4.16 -2.73 5.11; Ti 4.99 0.16 5.11; Ru 5.56 -4.67 -0.27; Ru -2.67 1.57 -6.59; Ru 0.03 -3.11 -6.61; Ru 2.73 1.59 -6.59; N 3.77 -1.05 6.33; N 4.59 -4.42 3.89; N -3.32 2.55 6.28; N -4.16 -0.34 6.33; Ti 0.41 -0.11 7.61; Ti -4.98 3.06 5.08; Ru -4.03 -0.77 -6.60; Ru -2.68 -3.11 -6.61; Ru -1.34 3.91 -6.60; Ru 1.38 3.92 -6.60; Ru 4.09 -0.76 -6.60; Ru 2.73 -3.10 -6.62; N 0.01 -4.65 6.31; N 2.51 4.00 6.28; N 2.92 -3.93 6.30; Ti -1.65 2.10 7.61; Ti -2.49 -0.77 7.66; Ru -6.71 3.90 -2.31; Ti -0.38 -2.98 7.57; Ti 1.29 2.77 7.61; Ti 2.50 -2.30 7.58; Ti 3.31 0.59 7.66; Ru -6.73 2.35 -4.43; Ru 5.45 -4.67 -4.46; N -6.65 3.52 3.87; N 0.02 1.59 8.48; Ru -5.38 1.58 -6.61; Ru -4.03 3.92 -6.61; N -0.83 -1.30 8.54; Ru 0.03 0.03 -8.70; N 2.05 -0.61 8.54; Ti -4.59 1.38 7.58; Ti -3.27 -3.69 7.58; N -6.23 1.83 6.30; N -2.90 0.93 8.54; Ru 5.43 -3.11 -6.60; Ru -1.33 2.36 -8.71; Ru -2.68 0.01 -8.72; Ru 1.37 2.36 -8.71; Ru 2.74 0.03 -8.72; Ru -1.34 -2.33 -8.74; Ru 1.38 -2.32 -8.75; N 5.83 -3.20 6.32; N 7.50 -3.68 3.89; N 2.94 2.30 8.54; Ti -3.74 4.22 7.57; N 1.26 -3.47 8.69; Ti 5.43 -1.54 7.70; N -2.06 3.76 8.54; N -3.68 -2.04 8.70; N 0.91 4.45 8.54; N -1.63 -4.17 8.69; Ru 0.02 -4.66 -8.75; Ru -4.03 2.36 -8.74; Ru -4.04 -2.33 -8.75; Ru 4.07 -2.31 -8.75; Ti 4.64 -4.43 7.66; N 4.13 -2.77 8.70; N 5.01 0.20 8.70; Ru -6.74 3.92 -6.61; Ru 2.72 -4.65 -8.73; Ru -2.69 -4.66 -8.74; Ru -5.38 0.02 -8.75; N -4.99 3.04 8.69; Ru -1.26 -0.81 10.45; Ru 0.02 1.59 10.47; Ru 1.44 -0.69 10.47; Ti -6.65 3.52 7.57; Ru 0.06 -3.11 10.44; Ru -2.67 1.49 10.47; Ru 2.73 1.68 10.45; Ru 2.68 -3.07 10.35; Ru -2.69 -3.14 10.35; Ru -3.97 -0.82 10.41; Ru 4.10 -0.66 10.41; Ru -1.42 3.89 10.45; Ru 1.28 3.97 10.47; Ru 5.42 -4.65 -8.72; Ru -6.73 2.36 -8.73; Ru -5.35 1.61 10.35; Ru -4.07 3.90 10.44; Ru 5.33 -3.12 10.41; Ru -6.76 3.97 10.44"}, "run_times": ["relaxations with the learned potential PET-MAD, which propose the guest's sites, 3 runs (96 to 187 atoms): 134 to 270 s each on 16 vCPUs (AMD EPYC, Intel Xeon).", "r²SCAN relaxation, 3 runs (96 to 97 atoms): 80 to 416 s each on 8 vCPUs (AMD EPYC).", "r²SCAN single point, with a search for lower electronic states, in the DFT code, 2 runs (96 atoms): 644 to 664 s each on 8 vCPUs (AMD EPYC).", "PBEsol stresses of the perfect crystal, for its lattice, in the DFT code (2 atoms): 13 s on 16 vCPUs (AMD EPYC).", "PBEsol single point, with a search for lower electronic states, in the DFT code, 2 runs (96 atoms): 454 to 578 s each on 8 vCPUs (AMD EPYC, Intel Xeon).", "RPBE stresses of the perfect crystal, for its lattice, in the DFT code (2 atoms): 13 s on 16 vCPUs (AMD EPYC).", "RPBE single point, with a search for lower electronic states, in the DFT code, 2 runs (96 atoms): 588 to 755 s each on 8 vCPUs (AMD EPYC, Intel Xeon).", "r²SCAN relaxation, 12 runs (187 to 188 atoms): 260 to 987 s each on 16 vCPUs (AMD EPYC, AMD EPYC 9755, AMD EPYC 9R45, Intel Xeon, Intel Xeon 6975P-C, Intel Xeon Platinum 8488C).", "r²SCAN single point, with a search for lower electronic states, in the DFT code, 8 runs (187 atoms): 1,553 to 4,578 s each on 16 vCPUs (AMD EPYC, AMD EPYC 9755, Intel Xeon).", "PBEsol single point, with a search for lower electronic states, in the DFT code (187 atoms): 623 s on 16 vCPUs (AMD EPYC).", "PBEsol single point, with a search for lower electronic states, in the DFT code, 2 runs (187 atoms): 38 to 45 s each on one H200.", "RPBE single point, with a search for lower electronic states, in the DFT code (187 atoms): 1,213 s on 16 vCPUs (Intel Xeon).", "RPBE single point, with a search for lower electronic states, in the DFT code, 2 runs (187 atoms): 40 s each on one H200.", "r²SCAN relaxation (187 atoms): 22 s on one H200.", "r²SCAN single point, with a search for lower electronic states, in the DFT code (187 atoms): 84 s on one H200.", "r²SCAN single point, with a search for lower electronic states, in the DFT code, 2 runs (187 to 188 atoms): 3,705 to 4,782 s each on 32 vCPUs (Intel Xeon).", "PBEsol single point, with a search for lower electronic states, in the DFT code, 2 runs (187 to 188 atoms): 40 to 46 s each on one H100.", "RPBE single point, with a search for lower electronic states, in the DFT code, 2 runs (187 to 188 atoms): 43 to 54 s each on one H100."]}